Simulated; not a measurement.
{"title": "The resistivity that dilute Zn adds to RuAl", "method": "Plane-wave PAW DFT in our DFT code, at 570 eV with a Fermi–Dirac smearing of 0.1 eV. In a small cell of 64 sites, r²SCAN relaxed each defect from one or more shaken starts with no symmetry, and the lowest end was searched for lower electronic and magnetic states in each functional but LAK, which is run without spin, and only where r²SCAN finds no moment. A moment that gains under 0.01 eV is dropped. That form, and up to two within 0.2 eV of it, were then relaxed with their symmetry held in a large cell of 216 sites at the crystal's own lattice, which chose between them. The resistivity is that of a lone defect in the infinite metal, to all orders in the large cell's self-consistent potential (on 4×4×4 k-points), and is averaged over its equivalent sites and orientations. One at.% is one defect for each 100 of the crystal's atoms. PBEsol, RPBE and LAK take the same structure, scaled to their own volume of the crystal. It's the cold, dilute limit, with no phonons, clusters or Kondo effect, and with no spin–orbit coupling unless that is named.", "our tests": "In our r²SCAN tests on about ten symmetric defects in six good metals, a denser mesh or a smearing of 0.04 eV changed the resistivity by at most 2%, and a cell of half the size by at most 4% (or 5% for one very weak scatterer). On 28 impurities' places, about twice as many fresh starts of the same kinds found nothing lower by more than about 0.01 eV, but other kinds of start often did. The functionals' spread is no bound on the error. Where H, B, C, N, O, F, P, S, Cl or Ar stands for a host atom, it was also searched from farther off that site. That found a lower form or pair at about one site in five, as their records say. Other guests had that search only in a few roomy hosts. About 600 of the searched sites also had a wider search in VASP, which led to a still lower form or pair at about 4% of them, so some of the rest probably have one too.", "lab check": "This method passed its lab check on elemental metals. The main method differed from the measured residual resistivities of 67 solutes and vacancies, in 12 elemental metals, by 30% on average, where our limit for passing is 35%. The 6 vacancies were off by a factor of 1.6 on average (5 too high), and the 12 solutes in cobalt by a factor of 1.6 on average (11 too low). The worst was a magnetic solute, too low by a factor of 4.9 in r²SCAN, but within a quarter in three other functionals. The main method differed from 6 less certain values, among them Ru's only two, by a factor of 2.3 on average. We found no measurement for Rh, Ir or a compound.", "host": {"formula": "RuAl", "structure": "CsCl type", "space group": "Pm-3m (221)", "a, b and c in r²SCAN, Å": [2.984, 2.984, 2.984]}, "defects": [{"defect": "Zn on the Ru site", "the added resistivity in the dilute limit, in µΩ·cm per at.%, as a mean over directions": {"r²SCAN": 5.03, "PBEsol": 5.08, "RPBE": 5.19, "LAK": 5.04}, "the methods' range, as % of their mean": 3, "that resistivity from the small cell, in r²SCAN": {"relaxed": 4.76, "with the host's atoms left on their sites": 5.5}, "the relaxed defect, in r²SCAN": {"nearest atoms' distances from it, Å (and those of their sites in the perfect crystal)": ["8 Al at 2.69 (2.58)", "6 Ru at 2.91 (2.98)"], "largest move of a host atom, Å": 0.11, "swelling of the crystal at a fixed number of sites, Å³, from the stress": 1.6, "Bader charge, e": -0.37, "host atoms' median Bader charges, e": {"Ru": -2.12, "Al": 2.12}}, "search": {"starts": 1}}, {"defect": "Zn on the Al site", "the added resistivity in the dilute limit, in µΩ·cm per at.%, as a mean over directions": {"r²SCAN": 1.83, "PBEsol": 1.74, "RPBE": 1.68, "LAK": 1.96}, "the methods' range, as % of their mean": 16, "that resistivity from the small cell, in r²SCAN": {"relaxed": 1.84, "with the host's atoms left on their sites": 1.78}, "the relaxed defect, in r²SCAN": {"nearest atoms' distances from it, Å (and those of their sites in the perfect crystal)": ["8 Ru at 2.58 (2.58)", "6 Al at 2.99 (2.98)"], "largest move of a host atom, Å": 0.01, "swelling of the crystal at a fixed number of sites, Å³, from the stress": 0.2, "Bader charge, e": 0.3, "host atoms' median Bader charges, e": {"Ru": -2.11, "Al": 2.12}}, "search": {"starts": 1}}], "where it sits": {"about": "Each place's energy over the lowest one's, in eV, with any host atom that it replaces returned to the crystal. Vibrations are left out, and this doesn't say how much dissolves. The energies depend on the host's chemical potentials, and are given at the two outer bounds, where one of its own point defects costs nothing. A compound that forms a second phase first can stop an eV or more short of either. A functional is left out if those defects lack it, or if in it they would form by themselves. A place that is lowest at both bounds is lowest at any composition, and otherwise these don't settle it.", "at the bound that is rich in Ru": {"on the Ru site": {"r²SCAN": 0.5, "PBEsol": 0.9, "RPBE": 0.74}, "on the Al site": {"r²SCAN": 0.0, "PBEsol": 0.0, "RPBE": 0.0}}, "at the bound that is rich in Al": {"on the Ru site": {"r²SCAN": 0.0, "PBEsol": 0.0, "RPBE": 0.0}, "on the Al site": {"r²SCAN": 1.4, "PBEsol": 1.37, "RPBE": 1.34}}, "halfway between those": {"on the Ru site": {"r²SCAN": 0.0, "PBEsol": 0.0, "RPBE": 0.0}, "on the Al site": {"r²SCAN": 0.45, "PBEsol": 0.23, "RPBE": 0.3}}}, "series": ["The resistivity of Zn in place of an atom in conductors for wiring", "The resistivity of foreign atoms on the Ru site of RuAl", "The resistivity of foreign atoms on the Al site of RuAl"], "structures, in r²SCAN": {"crystal": {"primitive vectors, Å": [[2.9836, 0.0, 0.0], [0.0, 2.9836, 0.0], [0.0, 0.0, 2.9836]], "atoms, Å": ["Ru 0 0 0", "Al 1.4918 1.4918 1.4918"], "supercell, in primitive vectors": [[3, 3, 3], [-3, 3, -3], [-3, -3, 3]]}, "Zn on the Ru site": {"place in the crystal, Å": [0.0, 0.0, 0.0], "nearest atoms, from there": ["Zn 0 0 0", "Al 1.553 -1.553 -1.553", "Al -1.553 1.553 1.553", "Al 1.553 1.553 1.553", "Al 1.553 1.553 -1.553", "Al 1.553 -1.553 1.553", "Al -1.553 -1.553 -1.553", "Al -1.553 -1.553 1.553", "Al -1.553 1.553 -1.553", "Ru 2.909 0 0", "Ru -2.909 0 0", "Ru 0 0 2.909", "Ru 0 0 -2.909", "Ru 0 2.909 0", "Ru 0 -2.909 0", "Ru 0 2.988 -2.988", "Ru 0 -2.988 2.988", "Ru 0 -2.988 -2.988", "Ru 2.988 2.988 0", "Ru 2.988 -2.988 0", "Ru 2.988 0 2.988", "Ru 2.988 0 -2.988", "Ru -2.988 0 2.988", "Ru -2.988 2.988 0", "Ru 0 2.988 2.988", "Ru -2.988 -2.988 0", "Ru -2.988 0 -2.988"]}, "Zn on the Al site": {"place in the crystal, Å": [1.492, 1.492, 1.492], "nearest atoms, from there": ["Zn 0 0 0", "Ru 1.492 -1.492 -1.492", "Ru 1.492 1.492 -1.492", "Ru 1.492 -1.492 1.492", "Ru -1.492 -1.492 -1.492", "Ru -1.492 -1.492 1.492", "Ru -1.492 1.492 -1.492", "Ru -1.492 1.492 1.492", "Ru 1.492 1.492 1.492", "Al 2.989 0 0", "Al -2.989 0 0", "Al 0 0 2.989", "Al 0 0 -2.989", "Al 0 2.989 0", "Al 0 -2.989 0", "Al 0 2.984 -2.984", "Al 0 -2.984 2.984", "Al 0 -2.984 -2.984", "Al 2.984 2.984 0", "Al 2.984 -2.984 0", "Al 2.984 0 2.984", "Al 2.984 0 -2.984", "Al -2.984 0 2.984", "Al -2.984 2.984 0", "Al 0 2.984 2.984", "Al -2.984 -2.984 0", "Al -2.984 0 -2.984"]}}, "run_times": ["r²SCAN relaxation of the perfect crystal in our DFT code (2 atoms): 7 s on 8 vCPUs (AMD EPYC).", "r²SCAN relaxations from several starts, without symmetry, in our DFT code, 2 runs (64 atoms): 484 to 714 s each on 16 vCPUs (AMD EPYC 9755, Intel Xeon).", "r²SCAN search for lower electronic states in our DFT code, 2 runs (64 atoms): 320 to 486 s each on 16 vCPUs (AMD EPYC 9755, Intel Xeon 6975P-C).", "PBEsol stresses of the perfect crystal, for its volume, in our DFT code (2 atoms): 9 s on 8 vCPUs (AMD EPYC).", "PBEsol search for lower electronic states in our DFT code, 2 runs (64 atoms): 65 to 148 s each on 16 vCPUs (AMD EPYC, AMD EPYC 9755).", "RPBE stresses of the perfect crystal, for its volume, in our DFT code (2 atoms): 11 s on 8 vCPUs (AMD EPYC).", "RPBE search for lower electronic states in our DFT code, 2 runs (64 atoms): 120 to 147 s each on 16 vCPUs (Intel Xeon 6975P-C, Intel Xeon Platinum 8488C).", "r²SCAN relaxation in our DFT code, 2 runs (216 atoms): 97 to 172 s each on 16 vCPUs (AMD EPYC, AMD EPYC 9755).", "r²SCAN residual resistivity in our DFT code, 6 runs (64 to 216 atoms): 27 to 489 s each on 16 vCPUs (AMD EPYC, Intel Xeon, Intel Xeon 6975P-C).", "PBEsol residual resistivity in our DFT code, 2 runs (216 atoms): 301 to 409 s each on 16 vCPUs (AMD EPYC 9755, Intel Xeon).", "RPBE residual resistivity in our DFT code, 2 runs (216 atoms): 174 to 183 s each on 16 vCPUs (AMD EPYC, AMD EPYC 9R45).", "LAK stresses of the perfect crystal, for its volume, in our DFT code (2 atoms): 10 s on 8 vCPUs (AMD EPYC).", "LAK residual resistivity in our DFT code, 2 runs (216 atoms): 197 to 437 s each on 16 vCPUs (AMD EPYC, Intel Xeon 6975P-C).", "r²SCAN single point on the perfect supercell in our DFT code, 2 runs (64 to 216 atoms): 7 to 30 s each on 16 vCPUs (AMD EPYC).", "PBEsol single point on the perfect supercell in our DFT code (216 atoms): 22 s on 16 vCPUs (AMD EPYC).", "RPBE single point on the perfect supercell in our DFT code (216 atoms): 27 s on 16 vCPUs (AMD EPYC).", "r²SCAN stresses of the perfect crystal, for its volume, in our DFT code (2 atoms): 10 s on 8 vCPUs (AMD EPYC)."]}